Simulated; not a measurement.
{"formula": "Cs3LiP2O7", "space_group": "C222_1", "property": "electric field gradients and quadrupole couplings", "method": {"name": "r²SCAN", "program": "dft", "known_error": "In our tests on 74 crystals, 83 quadrupole couplings of various elements lay typically 10% from the measured ones, and within 25% four times in five, though small ones can be far off."}, "notes": ["The gradients are for atoms at rest. Vzz is the tensor's principal value of largest size. A coupling is the size of eQVzz/h, for the isotope's tabulated quadrupole moment Q (Stone, IAEA, INDC(NDS)-0833, 2021). A site's number counts its element's sites in the structure's order.", "The remaining notes are on the crystal's structure and ground state.", "The gap in r²SCAN is typically 20 to 30% too narrow, by our tests."], "caution": "Some of these results are doubtful; see the notes after them.", "values": {"sites": {"Cs1": {"Vzz_1e21_V_per_m2": -12.7, "asymmetry": 0.08, "isotope": "133Cs", "quadrupole_coupling_size_MHz": 1.06, "highest_NQR_line_MHz": 0.226}, "Cs2": {"Vzz_1e21_V_per_m2": -4.49, "asymmetry": 0.43, "isotope": "133Cs", "quadrupole_coupling_size_MHz": 0.372, "highest_NQR_line_MHz": 0.078}, "Li": {"Vzz_1e21_V_per_m2": -0.124, "asymmetry": 0.81, "Vzz_axis": "along b", "isotope": "7Li", "quadrupole_coupling_size_MHz": 0.12, "highest_NQR_line_MHz": 0.066}, "P": {"Vzz_1e21_V_per_m2": 6.58, "asymmetry": 0.08}, "O1": {"Vzz_1e21_V_per_m2": 13.1, "asymmetry": 0.42, "isotope": "17O", "quadrupole_coupling_size_MHz": 8.13, "highest_NQR_line_MHz": 2.36}, "O2": {"Vzz_1e21_V_per_m2": 7.98, "asymmetry": 0.14, "isotope": "17O", "quadrupole_coupling_size_MHz": 4.94, "highest_NQR_line_MHz": 1.48}, "O3": {"Vzz_1e21_V_per_m2": 8.25, "asymmetry": 0.13, "isotope": "17O", "quadrupole_coupling_size_MHz": 5.11, "highest_NQR_line_MHz": 1.53}, "O4": {"Vzz_1e21_V_per_m2": 8.58, "asymmetry": 0.12, "isotope": "17O", "quadrupole_coupling_size_MHz": 5.31, "highest_NQR_line_MHz": 1.59}}}, "structure": {"cell": {"a": 6.616, "b": 9.671, "c": 14.606}, "sites": [["Cs", "4a", 0.1326, 0, 0], ["Cs", "8c", 0.1252, 0.3509, 0.1246], ["Li", "4b", 0, 0.001, 0.25], ["P", "8c", 0.1341, 0.2963, 0.8343], ["O", "4b", 0, 0.6407, 0.25], ["O", "8c", 0.0151, 0.3268, 0.9211], ["O", "8c", 0.1615, 0.142, 0.8169], ["O", "8c", 0.168, 0.1227, 0.3289]], "relaxed_in": "r²SCAN", "starting_structure": "a guess, made by putting other elements into another crystal's structure, and relaxing or resizing it with learned potentials"}, "ground_state": {"method": "r²SCAN", "program": "dft", "energy_above_hull_meV_per_atom": 0, "magnetic_order": "none"}, "notes_on_the_results": {"notes": ["Where the asymmetry is near 1, Vzz's sign and axis say little."]}, "run_times": {"this_property": ["r²SCAN single point with electric field gradients (26 atoms, 96 k-points): 22 s on 16 vCPUs (Intel Xeon)."]}}